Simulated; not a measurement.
{"formula": "SrMn6O11", "space_group": "Cmc2_1", "property": "phonon spectrum", "method": {"name": "harmonic phonons by finite displacements in r²SCAN+U", "program": "The DFT code for the forces and phonopy 4.13 for the interpolation, with our own scripts for the force constants and sums", "known_error": "In our tests of r²SCAN on magnetic insulators, mostly with a U, the highest optical frequency at Γ, without any longitudinal shift, was typically 1% from the measured one and at worst 35% (17 crystals), and the entropy, which lacks the spins' part, up to 22% too low (4)."}, "notes": ["The force constants are from frozen waves at 6 distinct wavevectors, on a superlattice that is at least 11 Å across.", "The LO–TO splitting is from Born charges and ε∞ found by perturbation theory with PBEsol+U, on the crystal as relaxed in PBEsol+U, with a U of 3.9 eV on Mn, so the longitudinal modes and the highest frequency are less sure than the rest.", "The sums over the modes are given whether or not the crystal survives to each temperature, and leave out anharmonicity, thermal expansion and the spins' part.", "An instability between the calculated wavevectors could be missed, as could a weak one to a uniform strain.", "The Debye temperature is that of a Debye spectrum with the same mean frequency, and can lie far from the usual one, which rests on the sound waves.", "The dispersion's lines are in the reciprocal axes of the conventional cell, and run from Γ up to the wave that doubles the primitive cell. A point with * is interpolated, which is least sure for the lowest branches, and can make a real mode imaginary. At ζ = 0 the longitudinal modes have their shift for that direction. Only the lowest and the highest modes are listed, and … stands for the rest.", "Wavevectors q are in the reciprocal axes of the conventional cell. After ≡ comes the shortest equivalent one.", "The remaining notes are on the crystal's structure and ground state.", "In our tests on oxides, the gap in r²SCAN with a U missed measured ones by 0.5 eV on average, and was about as often too wide as too narrow.", "r²SCAN+U can choose the wrong magnetic order, or give one to a crystal that really has none.", "With a U, an order of the d orbitals can distort a crystal far more than it really does."], "caution": "Some of these results are doubtful; see the notes after them.", "values": {"has_imaginary_modes": false, "highest_frequency_cm-1": 680, "optical_frequencies_at_gamma_cm-1": [74, 86, 90, 91, 109, 113, 119, 122, 142, 143, 152, 154, 154, 155, 161, 165, 177, 187, 193, 205, 205, 208, 216, 218, 221, 233, 236, 242, 247, 250, 256, 257, 265, 287, 304, 304, 309, 311, 319, 326, 332, 333, 337, 348, 355, 357, 357, 370, 372, 377, 381, 383, 384, 394, 397, 403, 409, 409, 421, 427, 430, 438, 438, 438, 444, 446, 449, 449, 460, 469, 470, 470, 479, 481, 487, 494, 495, 495, 499, 507, 509, 516, 521, 538, 539, 549, 553, 562, 571, 574, 575, 578, 579, 586, 588, 590, 594, 596, 601, 602, 630, 640, 644, 653, 679], "frequencies_at_zone_boundary_cm-1": {"q = (0, 0, 1/2)": [43, 43, 49, 49, 86, 86, 107, 107, 108, 108, 124, 124, 142, 142, 153, 153, 159, 159, 171, 171, 200, 200, 206, 206, 214, 214, 223, 223, 240, 240, 243, 243, 251, 251, 276, 276, 276, 276, 304, 304, 317, 317, 335, 335, 339, 339, 349, 349, 364, 364, 368, 368, 378, 378, 380, 380, 392, 392, 412, 412, 417, 417, 431, 431, 438, 438, 446, 446, 446, 446, 458, 458, 469, 469, 480, 480, 494, 494, 495, 495, 499, 499, 515, 515, 518, 518, 538, 538, 560, 560, 560, 560, 577, 577, 580, 580, 586, 586, 592, 592, 599, 599, 630, 630, 644, 644, 678, 678], "q = (1/2, 1/2, 0)": [78, 89, 103, 105, 111, 113, 125, 126, 130, 131, 141, 143, 153, 160, 161, 165, 172, 175, 184, 192, 193, 201, 202, 207, 216, 221, 230, 237, 243, 245, 251, 254, 264, 264, 277, 284, 293, 294, 295, 296, 302, 305, 314, 320, 324, 331, 337, 342, 352, 352, 360, 361, 366, 372, 379, 380, 386, 388, 395, 401, 410, 412, 421, 427, 431, 446, 448, 457, 460, 462, 467, 470, 472, 474, 482, 483, 487, 493, 495, 497, 502, 512, 514, 515, 520, 526, 536, 542, 549, 553, 564, 565, 566, 569, 570, 576, 580, 584, 593, 609, 610, 614, 622, 623, 633, 647, 653, 654], "q = (1/2, 1/2, 1/2)": [84, 84, 107, 107, 112, 112, 123, 123, 134, 134, 140, 140, 154, 154, 163, 163, 175, 175, 193, 193, 200, 200, 205, 205, 207, 207, 238, 238, 241, 241, 259, 259, 261, 261, 282, 282, 286, 286, 295, 295, 310, 310, 314, 314, 327, 327, 339, 339, 354, 354, 362, 362, 366, 366, 378, 378, 390, 390, 394, 394, 413, 413, 423, 423, 442, 442, 447, 447, 465, 465, 470, 470, 471, 471, 480, 480, 492, 492, 495, 495, 507, 507, 515, 515, 523, 523, 537, 537, 555, 555, 564, 564, 566, 566, 574, 574, 581, 581, 600, 600, 612, 612, 622, 622, 641, 641, 654, 654], "q = (1, 0, 0) ≡ (0, 1, 0)": [84, 89, 95, 101, 102, 104, 107, 110, 118, 129, 135, 135, 143, 143, 157, 159, 166, 170, 183, 188, 198, 209, 210, 216, 224, 229, 230, 233, 235, 238, 239, 246, 258, 259, 265, 268, 272, 285, 293, 296, 309, 309, 319, 331, 335, 338, 348, 350, 351, 359, 372, 373, 374, 374, 383, 388, 389, 391, 401, 409, 414, 419, 427, 428, 440, 440, 442, 452, 456, 457, 460, 460, 467, 468, 469, 473, 476, 478, 478, 482, 489, 503, 508, 514, 519, 519, 538, 543, 544, 550, 554, 556, 566, 568, 574, 574, 584, 591, 594, 603, 604, 606, 616, 626, 635, 638, 666, 667], "q = (1, 0, 1/2) ≡ (0, 1, 1/2)": [88, 88, 92, 92, 106, 106, 115, 115, 124, 124, 128, 128, 145, 145, 165, 165, 166, 166, 187, 187, 198, 198, 213, 213, 223, 223, 229, 229, 240, 240, 250, 250, 256, 256, 270, 270, 275, 275, 290, 290, 310, 310, 326, 326, 336, 336, 348, 348, 357, 357, 367, 367, 378, 378, 383, 383, 394, 394, 401, 401, 417, 417, 429, 429, 441, 441, 447, 447, 457, 457, 458, 458, 468, 468, 469, 469, 477, 477, 478, 478, 502, 502, 505, 505, 521, 521, 541, 541, 550, 550, 554, 554, 568, 568, 571, 571, 587, 587, 600, 600, 604, 604, 621, 621, 637, 637, 667, 667]}, "dispersion_cm-1": {"(ζ, 0, 0)": {"ζ = 0": [0, 0, 0, 74, 86, 90, 91, 109, 119, 120, 122, 142, 143, 152, 154, 154, 155, "…", 633, 640, 644, 653, 679], "ζ = 1/2*": [90, 94, 100, 104, 111, 111, 119, 124, 131, 136, 141, 145, 153, 161, 165, "…", 628, 636, 642, 654, 658], "ζ = 1": [84, 89, 95, 101, 102, 104, 107, 110, 118, 129, 135, 135, 143, 143, 157, "…", 626, 635, 638, 666, 667]}, "(0, ζ, 0)": {"ζ = 0": [0, 0, 0, 74, 86, 90, 91, 113, 113, 119, 123, 142, 143, 152, 154, 154, 156, "…", 631, 640, 644, 653, 679], "ζ = 1/2*": [52, 61, 88, 90, 94, 96, 104, 109, 122, 124, 133, 138, 140, 141, 155, "…", 625, 638, 649, 656, 663], "ζ = 1": [84, 89, 95, 101, 102, 104, 107, 110, 118, 129, 135, 135, 143, 143, 157, "…", 626, 635, 638, 666, 667]}, "(0, 0, ζ)": {"ζ = 0": [0, 0, 0, 74, 86, 90, 91, 109, 113, 120, 122, 142, 143, 152, 154, 154, 155, "…", 630, 644, 645, 667, 679], "ζ = 1/4*": [22, 25, 44, 62, 71, 98, 102, 108, 111, 118, 121, 133, 142, 143, 153, "…", 630, 644, 645, 671, 680], "ζ = 1/2": [43, 43, 49, 49, 86, 86, 107, 107, 108, 108, 124, 124, 142, 142, 153, 153, 159, 159, 171, 171, 200, 200, 206, 206, 214, 214, 223, 223, 240, 240, "…", 592, 592, 599, 599, 630, 630, 644, 644, 678, 678]}}, "density_of_states": {"bin_width_cm-1": 40, "percent_of_modes": [0, 1, 6, 7, 7, 7, 5, 7, 7, 8, 6, 10, 8, 6, 8, 5, 3]}, "mean_frequency_cm-1": 370, "mean_frequency_by_element_cm-1": {"Sr": 116, "Mn": 293, "O": 435}, "debye_temperature_of_the_mean_frequency_K": 709, "widest_gap_cm-1": 0, "zero_point_energy_meV_per_atom": 68.8, "vibrational_free_energy_meV_per_atom": {"50 K": 69, "100 K": 68, "200 K": 60, "298 K": 46, "600 K": -33, "1000 K": -193}, "vibrational_entropy_J_per_K_mol_atoms": {"50 K": 0.8, "100 K": 3.4, "200 K": 10.5, "298 K": 17.2, "600 K": 32.1, "1000 K": 44.3}, "isochoric_heat_capacity_J_per_K_mol_atoms": {"50 K": 1.9, "100 K": 6.4, "200 K": 14.4, "298 K": 18.9, "600 K": 23.1, "1000 K": 24.3}, "isochoric_specific_heat_at_298_K_J_per_g_K": 0.572, "mean_on_site_force_constant_N_per_m": {"Sr": 78, "Mn": 339, "O": 197}, "rms_displacement_along_one_axis_at_298_K_Å": {"Sr": 0.089, "Mn": 0.062, "O": 0.077}, "rms_displacement_along_one_axis_at_0_K_Å": {"Sr": 0.043, "Mn": 0.037, "O": 0.054}, "rms_displacement_by_axis_at_298_K_Å": {"Sr": {"a": 0.088, "b": 0.095, "c": 0.083}, "Mn": {"a": 0.059, "b": 0.06, "c": 0.066}, "O": {"a": 0.078, "b": 0.078, "c": 0.074}}}, "structure": {"cell": {"a": 5.659, "b": 10.422, "c": 12.959}, "sites": [["Sr", "4a", 0, 0.1594, 0], ["Mn", "4a", 0, 0.0061, 0.2487], ["Mn", "4a", 0, 0.1677, 0.4934], ["Mn", "4a", 0, 0.4892, 0.5986], ["Mn", "4a", 0, 0.4976, 0.3934], ["Mn", "8b", 0.2489, 0.2431, 0.7481], ["O", "4a", 0, 0.1757, 0.6662], ["O", "4a", 0, 0.1875, 0.3312], ["O", "4a", 0, 0.3086, 0.8312], ["O", "4a", 0, 0.3261, 0.1642], ["O", "4a", 0, 0.3477, 0.5073], ["O", "8b", 0.2224, 0.4448, 0.9995], ["O", "8b", 0.239, 0.0864, 0.8251], ["O", "8b", 0.2402, 0.0961, 0.1724]], "relaxed_in": "r²SCAN+U (U = 1.7 eV on Mn)", "starting_structure": "a guess, made by putting other elements into another crystal's structure, and relaxing or resizing it with learned potentials"}, "ground_state": {"method": "r²SCAN+U", "program": "dft", "energy_above_hull_meV_per_atom": 21, "magnetic_order": "antiferromagnetic", "kind_of_order_is_decided_in_this_method": false}, "notes_on_the_results": {"notes": ["The optical frequencies at Γ are without the shift of the longitudinal modes, which takes none above the highest.", "The zone's boundary is listed only where a wave doubles the cell. The softest mode there has 55% of its kinetic energy on Mn, 29% on O and 16% on Sr, and moves the atoms mostly along a.", "The spectrum has no gap wider than 6 cm⁻¹.", "The forces are those of its calculated antiferromagnetic order at 0 K.", "Its d or f orbitals are ordered, and how its modes split depends on which of their states the search found.", "The remaining notes are on the crystal's structure and ground state.", "The crystal's relaxation began in space group Cmcm with 36 atoms in the primitive cell, and didn't keep that symmetry.", "The magnetic order is undecided, since the runs disagree on how the lowest states rank.", "Against the structure on which the magnetic orders were first compared, the lowest one's relaxation shifts atoms by up to 0.12 Å."]}, "run_times": {"this_property": ["r²SCAN+U single point, 269 runs (spin-polarised): from 67 s (36 atoms, 128 k-points) to 18 min (72 atoms, 64 k-points) on 16 vCPUs, summing to 24 h.", "PBEsol+U single point, 8 runs (36 atoms, spin-polarised): from 10 s to 88 s (both of those: 32 k-points) on 16 vCPUs, summing to 5.6 min.", "PBEsol+U search for the lowest filling of the orbitals (36 atoms, 12 k-points, spin-polarised, light settings): 48 s on 4 vCPUs (AMD EPYC).", "PBEsol+U relaxation (36 atoms, 75 k-points, spin-polarised, 7 steps): 44 s on 16 vCPUs (AMD EPYC).", "PBEsol+U single point with band energies, 2 runs (36 atoms, 147 k-points, spin-polarised): 45 s (bands at 23 k-points) and 74 s (bands at 113 k-points) on 16 vCPUs (AMD EPYC).", "PBEsol+U DFPT permittivity and Born charges with their ground state (36 atoms, 147 k-points, further k-points of its own for the field's response, spin-polarised): 11 min on 16 vCPUs (Intel Xeon).", "phonopy, phonon spectrum and thermal properties from given force constants (36 atoms): 34 s on 4 vCPUs (Intel Xeon).", "phonopy, phonon density of states from given force constants (36 atoms): 11 s on 4 vCPUs (Intel Xeon).", "phonopy, phonon dispersion from given force constants (36 atoms): 2 s on 4 vCPUs (Intel Xeon).", "Together these used 383 vCPU-hours."]}}